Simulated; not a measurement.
{"formula": "ScZr3Pd4", "space_group": "I4/mmm", "property": "Bader charges", "method": {"name": "r²SCAN, with Bader's analysis of the density", "program": "our DFT code", "known_error": "In our tests on over 100 crystals, our DFT code's and VASP's mean charges of an element differed by 0.01 e in the median, and by about 0.3 e at most, in perchlorates, where our DFT code's match a calculation with all the electrons."}, "notes": ["Sites are numbered by element in the order of the structure's list, and are given only where an element's atoms differ by 0.05 e or more.", "A Bader charge is not an oxidation state: in a salt it's usually smaller, and in an alloy it also counts how the atoms share the space.", "Our own script averages the atoms' charges, and gives any maximum of the density on a bond between two like atoms of a non-metal or metalloid to those atoms.", "Electrons between the atoms, as in an electride, count as an atom's unless the density has a maximum there."], "caution": "The crystal's structure or ground state is in some doubt; see the notes after the results.", "structure": {"cell": {"a": 4.587, "c": 14.015}, "sites": [["Sc", "2a", 0, 0, 0], ["Zr", "2b", 0, 0, 0.5], ["Zr", "4e", 0, 0, 0.2474], ["Pd", "8g", 0, 0.5, 0.1156]], "relaxed_in": "r²SCAN", "starting_structure": "a calculated one from the Alexandria database"}, "values": {"mean_charges_e": {"Sc": 1.59, "Zr": 1.48, "Pd": -1.51}, "charges_of_unlike_sites_e": {"Zr1": 1.6, "Zr2": 1.42}, "mean_basin_volumes_Å3": {"Sc": 10.4, "Zr": 15.0, "Pd": 23.0}}, "ground_state": {"method": "r²SCAN", "program": "our DFT code", "energy_above_hull_meV_per_atom": 77, "magnetic_order": "antiferromagnetic", "kind_of_order_is_decided_in_this_method": false}, "notes_on_the_results": {"notes": ["The remaining notes are on the crystal's structure and ground state.", "The magnetic order is undecided, since the lowest states are too close to rank with confidence. DFT often gives a metal weak moments that the real one lacks, so this one's may not be real."]}, "run_times": {"this_property": ["Our DFT code, r²SCAN single point with Bader charges (16 atoms, 392 k-points, spin-polarised): 51 s on 16 vCPUs (AMD EPYC)."]}}